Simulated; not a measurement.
{"formula": "ScZrAu2Ga2", "space_group": "P-6m2", "property": "optical response and colour of a metal", "method": {"name": "r²SCAN", "program": "dft", "known_error": "In our tests on 21 metals, its reflectance near 633 nm missed the measured one by 4 percentage points in the median, but by 19 to 28 in copper, TiN and AuAl₂, and in an earlier test by 38 in VN."}, "notes": ["The spectrum is that of independent particles, without local fields or spin–orbit coupling. The free electrons' damping isn't calculated, but taken as 0.1 eV. The transitions between bands are smeared by 0.1 eV, and their lifetimes, which would smooth peaks and dips, are left out.", "A reflectance is a flat surface's at normal incidence, and the colour is that of its mirror reflection in daylight. They and ε are means over polarisations. The film is free-standing and has that mean ε, and the sunlight is AM1.5G. The sphere is far smaller than the wavelength, and a value for a range is a mean over photon energy. The dip is the lowest clear local minimum from 390 to 750 nm, and its place is only rough.", "r²SCAN puts the filled d bands of Au too high, so any transitions from them begin too low, in a true metal by some tenths of an eV.", "The lowest plasmon is taken as the first energy at which ε₁ rises through zero with an ε₂ under 2, or under 5 if that zero is sharp. The strongest peak of energy loss can lie far higher. Over 8 eV ε₁ often grazes zero, so the plasmon can be many eV wide, and another zero could have counted. Its energy hasn't been tested against measurement."], "values": {"unscreened_plasma_energy_of_free_electrons_eV": 3.19, "least_unscreened_plasma_energy_over_polarisations_eV": 2.87, "polarisation_of_plasmon_and_onset": "along c", "lowest_plasmon_eV": 13.28, "interband_onset_eV": null, "reflectance_percent": {"450 nm": 45, "550 nm": 50, "633 nm": 51, "650 nm": 51}, "permittivity_at_633_nm": {"ε1": 4.5, "ε2": 20}, "dip_in_reflectance": {"wavelength_nm": 470, "reflectance_percent": 43}, "interband_ε2": {"0.5 eV": 35, "0.75 eV": 47, "1 eV": 19, "1.25 eV": 14, "1.5 eV": 24, "2 eV": 20, "3 eV": 15, "5 eV": 10}, "colour_CIELAB": {"L*": 76, "a*": 1, "b*": 5, "C*": 5}, "sunlight_absorbed_by_an_opaque_piece_percent": 49, "daylight_through_a_10_nm_film_percent": 25, "width_of_hyperbolic_range_eV": 0.0, "absorption_of_a_small_sphere_in_water_um2_per_um3": {"400 to 700 nm": 13, "700 to 1350 nm": 5.3}, "mean_interband_ε2_from_800_to_2500_nm": 27}, "structure": {"cell": {"a": 4.389, "c": 6.606}, "sites": [["Sc", "1a", 0, 0, 0], ["Zr", "1b", 0, 0, 0.5], ["Au", "2h", "1/3", "2/3", 0.2761], ["Ga", "2i", "2/3", "1/3", 0.2128]], "relaxed_in": "r²SCAN", "starting_structure": "a calculated one from the Open Quantum Materials Database"}, "ground_state": {"method": "r²SCAN", "program": "dft", "energy_above_hull_meV_per_atom": 35, "magnetic_order": "none"}, "notes_on_the_results": {"notes": ["The free electrons' plasma energy is 3.19 eV (2.9 across c and 3.8 along c). The plasmon is given for light polarised along c, where the crystal conducts best. That polarisation's ε₁ first rises through zero at 0.57 eV, but with an ε₂ of 34 that is too damped to count as a plasmon. The lowest zero that is sharp, or has little loss, is the plasmon at 13.28 eV.", "Up to 8 eV, the mean ε₂ of the transitions between bands has local peaks of 54 at 0.7 eV and 29 at 1.6 eV. For light polarised along c, the ε₂ of the transitions between bands is already over 1 at 0.3 eV, the lowest energy that is looked at, so no onset is given. A clear window, in which it stays under 1 just above the plasmon, is looked for only where the plasmon lies under 5 eV.", "At 633 nm, by axis, ε is 7.2 + 19i across c and −0.84 + 21i along c. Depending on the polarisation, it reflects 48% across c and 56% along c, a contrast of 7 points by the unrounded values.", "Between 0.5 and 5 eV, a small sphere of it in water absorbs with its most prominent peak at 4.44 eV, where its cross-section for each volume is 48 μm² per μm³ and ε is −1.0 + 7.5i for the polarisation that absorbs most. The sphere's plasmon needs ε₁ near −3.5 and a small ε₂.", "From 3.29 eV to 4.02 eV, ε₁ is negative for one polarisation and positive for another, and that is the widest of several such stretches. But to count as hyperbolic it has to be larger in size than ε₂ in both, and no such range is 0.05 eV wide. Within that stretch it comes nearest at 3.56 eV, where ε is 4.2 + 15i across c and −3.3 + 11i along c."]}, "run_times": {"this_property": ["r²SCAN single point with independent-particle optics (6 atoms, 700 k-points, 87 bands, k·p interpolation between the k-points): 29 s on 4 vCPUs (AMD EPYC)."]}}